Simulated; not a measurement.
{"material": "amorphous Ga₁₂Te₈₈", "family": "selector and phase-change alloys", "design": {"base": "Te", "second": "Ga", "second_percent": 12, "third": null, "third_percent": 0, "fourth": null, "fourth_percent": 0}, "nominal_atomic_percent": {"Ga": 12.0, "Te": 88.0}, "method": "One cell of this glass. A learned potential (a NEP) made a melt of about 100 atoms at 1400 K. The DFT code then cooled it on r²SCAN+rVV10's own forces, from 1200 to 300 K at 14 K/ps under 0.3 GPa, at Γ, with large-core PAW datasets, a cutoff of 300 eV, a smearing of 0.15 eV, steps of 12 fs and a loose convergence of the electrons. It then relaxed the atoms and the volume at 0 K, with its usual datasets. One cell's values scatter about the glass's. The load was chosen to bring six trial glasses near their measured densities when a learned potential cooled them. So fast a quench leaves more disorder than a real glass has, and the composition may really crystallise or unmix. The DFT code calculated the cells in r²SCAN+rVV10 at Γ, without spin. A cell counts as relaxed if no force is over 0.15 eV/Å. A learned potential proposes how the ions follow a strain or a field, and directions in which it slides are pinned. That can leave one cell's modulus a fifth too high. The moduli are Voigt's averages, an upper bound. Neighbours are counted within 0.4 Å of the sum of their covalent radii but not across four-membered rings, and their means are over the atoms. The mean bond length averages each kind of bond's median. The formation energy is from the elements' crystals, in the same build and at the same cutoff but on their own k-meshes, with no correction. The electrons' responses are plain r²SCAN's. ε∞ and the Born charges are by perturbation theory, on a shifted 2×2×2 mesh. The spectrum is the DFT code's, of independent electrons on a 2×2×2 mesh, with the empty bands raised by HSE06's shift. Tauc's line is fitted where α is 100,000 to 400,000 per cm. The index is at 1550 nm, from that spectrum alone. The index leaves out the defects' absorption, below the Tauc gap or under 0.25 eV in r²SCAN. A nearly gapless cell's index can be a fifth from the others'. In plain r²SCAN this cell's gap is 0.51 eV at Γ, but 0.35 eV on the spectrum's mesh, so a gap at Γ overstates its band gap.", "check_against_measurements": "None of these values has been checked against measurements.", "atoms_in_the_cell": {"Ga": 12, "Te": 88}, "density_g_per_cm3": 5.571, "youngs_modulus_gpa": null, "mean_coordination": 2.6, "mean_bond_length_angstrom": 2.784, "formation_energy_ev_per_atom": -0.01, "static_dielectric_constant": 29.57, "refractive_index": 5.078, "tauc_gap_ev": null, "bulk_modulus_gpa": null, "shear_modulus_gpa": null, "electronic_dielectric_constant": 17.8, "hse06_gap_between_levels_at_gamma_ev": 0.808, "failures": [], "structure_relaxed_by_dft": {"cubic_cell_side_angstrom": 15.321, "positions_angstrom": {"Ga": [[6.694, 3.509, 14.655], [7.319, 7.084, 12.48], [5.734, 0.164, 0.07], [11.607, 14.989, 15.096], [1.861, 10.116, 6.177], [11.921, 11.56, 1.447], [11.056, 7.769, 5.281], [3.783, 13.665, 12.42], [13.998, 3.819, 0.346], [2.668, 2.313, 6.777], [14.916, 9.188, 10.034], [0.334, 12.11, 12.249]], "Te": [[13.081, 11.579, 12.945], [9.669, 14.053, 11.846], [3.972, 12.064, 1.266], [9.524, 10.355, 13.773], [12.755, 8.481, 3.27], [14.879, 6.738, 13.863], [2.525, 9.933, 3.613], [11.049, 2.763, 11.592], [13.559, 2.068, 7.952], [7.042, 14.042, 6.15], [13.698, 8.209, 7.945], [2.312, 7.755, 12.574], [1.888, 3.983, 8.627], [3.556, 0.878, 3.537], [7.907, 2.711, 8.689], [0.273, 12.19, 6.415], [10.335, 6.163, 9.237], [13.454, 8.545, 12.152], [12.431, 11.482, 4.054], [12.649, 13.168, 8.996], [0.138, 9.754, 0.436], [9.944, 13.049, 0.581], [5.742, 8.834, 13.726], [12.468, 4.992, 10.445], [8.746, 4.259, 2.749], [5.681, 7.279, 2.337], [3.606, 7.653, 0.605], [9.633, 2.33, 4.64], [8.501, 5.311, 14.088], [4.231, 10.692, 7.239], [1.175, 4.548, 0.728], [8.577, 3.805, 11.503], [6.276, 0.216, 2.725], [12.341, 5.51, 5.674], [3.807, 6.584, 6.142], [15.045, 12.409, 3.656], [3.537, 1.563, 15.052], [8.734, 7.389, 4.092], [6.2, 3.414, 1.93], [14.317, 12.339, 0.518], [14.714, 2.166, 13.79], [3.351, 4.892, 4.002], [4.788, 8.436, 8.834], [5.494, 5.827, 10.999], [1.751, 7.653, 9.796], [6.667, 11.603, 11.133], [8.241, 10.333, 7.064], [9.744, 0.06, 2.697], [1.447, 6.804, 2.329], [9.423, 8.347, 11.583], [14.691, 0.544, 9.887], [14.524, 0.738, 5.725], [1.958, 10.39, 13.638], [9.961, 4.217, 7.128], [6.031, 12.903, 3.827], [13.837, 0.117, 1.076], [9.562, 13.503, 5.066], [4.471, 3.585, 13.329], [3.872, 11.543, 10.872], [0.886, 2.728, 4.853], [0.894, 7.689, 6.697], [1.69, 2.116, 10.591], [8.337, 10.136, 4.213], [12.213, 5.599, 2.776], [11.212, 0.012, 6.304], [7.334, 7.8, 7.611], [5.973, 4.663, 8.474], [5.521, 13.003, 14.445], [12.884, 2.547, 2.292], [6.871, 14.09, 9.966], [12.302, 14.491, 12.619], [0.539, 11.611, 9.756], [1.368, 14.321, 13.111], [11.777, 11.0, 10.402], [5.224, 0.385, 11.528], [10.255, 14.682, 9.032], [7.793, 9.151, 0.285], [2.536, 14.143, 5.366], [11.229, 9.142, 0.815], [0.344, 4.247, 12.104], [2.267, 14.134, 1.765], [11.157, 9.615, 7.193], [7.83, 1.132, 14.066], [4.92, 2.916, 5.475], [4.969, 8.898, 4.622], [12.405, 5.726, 14.881], [3.232, 15.267, 7.771], [10.205, 1.867, 0.324]]}}, "notes_on_the_results": {"why_null": "Values of tauc_gap_ev that aren't known to be sound are left out. Values of youngs_modulus_gpa, bulk_modulus_gpa and shear_modulus_gpa that aren't known to be sound are left out."}, "run_times": ["melt and quench on a learned NEP in LAMMPS, and an anneal on PET-MAD-S 1.6, of which only 4 hot melts are used here, 6 runs (100 atoms): 966 to 1,057 s each on 4 vCPUs (AMD EPYC).", "r²SCAN+rVV10 dynamics in the DFT code, for one of a quench's four stages, 16 runs (100 atoms): 153 to 237 s each on one H100.", "r²SCAN+rVV10 relaxation, 4 runs (100 atoms): 172 to 273 s each on 8 vCPUs (AMD EPYC).", "r²SCAN optical spectrum and HSE06 levels in the DFT code, 4 runs (100 atoms): 355 to 518 s each on 16 vCPUs (Intel Xeon).", "r²SCAN+rVV10 elastic constants in the DFT code, with the ions' moves proposed by the learned potential PET-MAD-S 1.6, 4 runs (100 atoms): 226 to 382 s each on 16 vCPUs (AMD EPYC, Intel Xeon).", "r²SCAN response to a field in the DFT code, 4 runs (100 atoms): 23 to 36 s each on one H100.", "r²SCAN+rVV10 force constants in the DFT code, along moves proposed by the learned potential PET-MAD-S 1.6, 4 runs (100 atoms): 139 to 297 s each on 16 vCPUs (AMD EPYC, Intel Xeon)."]}